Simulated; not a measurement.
{"formula": "BaYAgTe3", "space_group": "C2/m", "property": "effective masses", "method": {"name": "r²SCAN+rVV10 without spin–orbit coupling or phonons, as the bare bands' conductivity masses, averaged over each edge's carriers at 300 K", "program": "The DFT code and BoltzTraP2 26.3.1", "known_error": "In our tests against HSE06 with spin–orbit coupling, r²SCAN's mean masses were 8% off for the electrons of 12 semiconductors and 13% off for the holes of nine, which were mostly too light."}, "notes": ["A carrier's mass is the harmonic mean over directions.", "The distance to the next band is the least at one k-point, among the states within 0.1 eV of the edge.", "Spin–orbit coupling on its heavy atoms can change the masses markedly.", "Coordinates of k are in the reciprocal axes of the conventional cell.", "The remaining notes are on the crystal's structure and ground state.", "r²SCAN+rVV10 puts Cu's and Ag's filled d levels too high, so such a compound's gap is typically 0.6 to 1.1 eV too narrow, and can close.", "With spin–orbit coupling a gap in r²SCAN+rVV10 is usually too narrow, so it needn't be nearer the real one than the gap without."], "structure": {"cell": {"a": 19.639, "b": 4.495, "c": 9.205, "beta": 102.44}, "sites": [["Ag", "4i", 0.0333, 0, 0.7091], ["Ba", "4i", 0.3682, 0, 0.9298], ["Y", "4i", 0.3359, 0, 0.416], ["Te", "2a", 0, 0, 0], ["Te", "2d", 0, 0.5, 0.5], ["Te", "4i", 0.1736, 0, 0.3632], ["Te", "4i", 0.1809, 0, 0.8175]], "relaxed_in": "r²SCAN+rVV10", "starting_structure": "a calculated one from the Open Quantum Materials Database"}, "values": {"electron_mass_mₑ": 0.39, "electron_masses_by_direction_mₑ": {"along b": 0.3, "along c": 0.31, "normal to the bc plane": 0.84}, "electron_density_of_states_mass_mₑ": 0.41, "effective_density_of_conduction_states_at_300_K_per_cm3": 6.7e+18, "conduction_bottom_at": "zone-boundary point k = (1, 0, 0)", "distance_to_the_next_conduction_band_eV": 0.58, "hole_mass_mₑ": 0.45, "hole_masses_by_direction_mₑ": {"along b": 0.2, "at 7° from c": 0.75, "at 7° from the normal to the bc plane": 2.4}, "hole_density_of_states_mass_mₑ": 0.62, "effective_density_of_valence_states_at_300_K_per_cm3": 1.2e+19, "valence_top_at": "Γ", "distance_to_the_next_valence_band_eV": 0.16}, "ground_state": {"method": "r²SCAN+rVV10", "program": "dft", "energy_above_hull_meV_per_atom": 62, "magnetic_order": "none"}, "notes_on_the_results": {"notes": ["The remaining notes are on the crystal's structure and ground state.", "The crystal lies 62 meV per atom above another structure of this formula, a measured one (COD 1509226) in space group Cmcm."]}, "run_times": {"this_property": ["r²SCAN+rVV10 single point with band energies, 6 runs (12 atoms, 80 k-points): from 17 s to 43 s (both of those: bands at 320 k-points) on 16 vCPUs, summing to 2.7 min.", "BoltzTraP2, band interpolation and Boltzmann transport (12 atoms, 5 bands, 422 irreducible k-points): 20 s on 4 vCPUs (AMD EPYC).", "Together these used 44 vCPU-minutes."]}}